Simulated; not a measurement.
{"formula": "ZrMoO5", "space_group": "C2/c", "property": "band gap under pressure", "method": {"name": "r²SCAN, from cells of slightly less and more volume with the shape and atoms relaxed, at 0 K", "program": "dft", "known_error": "In our tests of r²SCAN on nine mostly stiff crystals without moments, the gap's dE/d ln V was on average 1.0 eV from the measured one and its dE/dP 7 meV per GPa, though a soft crystal's error per GPa can be many times that."}, "notes": ["The remaining notes are on the crystal's structure and ground state.", "The gap in r²SCAN is typically 20 to 30% too narrow, by our tests."], "caution": "Some of these results are doubtful; see the notes after them.", "values": {"gap_slope_with_pressure_meV_per_GPa": 23.5, "gap_slope_with_log_volume_eV": -0.35, "least_direct_gap_slope_with_log_volume_eV": -0.33, "hydrostatic_bulk_modulus_GPa": 14.8}, "structure": {"cell": {"a": 8.261, "b": 8.178, "c": 7.812, "beta": 119.01}, "sites": [["Zr", "4a", 0, 0, 0], ["Mo", "4e", 0, 0.385, 0.25], ["O", "4e", 0, 0.9515, 0.25], ["O", "8f", -0.0128, 0.2568, 0.062], ["O", "8f", 0.2016, 0.5059, 0.3435]], "relaxed_in": "r²SCAN", "starting_structure": "a calculated one from the Alexandria database"}, "ground_state": {"method": "r²SCAN", "program": "dft", "energy_above_hull_meV_per_atom": 88, "band_gap_eV": 2.49, "magnetic_order": "none"}, "notes_on_the_results": {"notes": ["With 2% less and more volume (steps of 0.02 in ln V), and the shape and atoms relaxed, the pressure changes by +0.33 and −0.26 GPa, which is a bulk modulus of 14.8 GPa. Each 1% of volume changes a by −0.15%, b by 0.96% and c by 0.04%, and the angles too.", "The r²SCAN gap changes by +8 meV when squeezed and by −6 meV when stretched, so dE/d ln V is −0.35 eV and dE/dP is 23.5 meV per GPa.", "The least direct gap changes by +7 meV when squeezed and by −6 meV when stretched, so its dE/d ln V is −0.33 eV and its dE/dP is 22.5 meV per GPa.", "A slope of under 1 eV in the volume is within the method's error, so even its sign is unsure."]}, "run_times": {"this_property": ["r²SCAN relaxation in a fixed cell, 7 runs (14 atoms, 175 k-points): from 9 s (1 step) to 18 s (5 steps) on 16 vCPUs (AMD EPYC), summing to 1.7 min.", "r²SCAN single point with band energies (14 atoms, 45 k-points, bands at 58 k-points): 16 s on 4 vCPUs (AMD EPYC).", "r²SCAN single point with band energies, 2 runs (14 atoms, 45 k-points, bands at 58 k-points): 7 to 8 s each on 16 vCPUs (AMD EPYC).", "Together these used 32 vCPU-minutes."]}}